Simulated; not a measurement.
{"material": "amorphous InPO₄ on GaN", "family": "amorphous insulators on GaN and silicon carbide", "design": {"channel": "GaN", "host": "P", "guest": "In", "share": 0.5, "nitrogen": 0}, "what": "one periodic stack of amorphous InPO₄ and GaN(0001), with two interfaces", "formula": "Ga120In20H18N120O89P20", "method": "Quenched from the melt with the learned potential PET-MAD, and partly relaxed in r²SCAN with the channel's inner planes held. The barriers use this stack's line-up, HSE06 edges for the channel, and dielectric-dependent PBE0 edges for the vibrating glass. The channel is two mirrored halves, whose backs are capped with hydrogen and face each other across a gap.", "check_against_measurements": {"summary": "Barriers for holes were compared with 18 photoemission values from three groups, mostly of simple oxides on GaN. A change of insulator within one group's values was 0.63 eV off, against 1.03 eV for predicting no change, but among the metal oxides alone it was hardly better than predicting no change. Barriers for electrons failed the same check (1.6 eV off, no better than no change), and oxynitrides, the interface's own dipole and the other properties are unchecked.", "properties": {"barrier for holes": {"bar": "missed, with an error in a change of 0.63 eV, where 0.5 was allowed and predicting no change gives 1.03", "least_change_taken_as_resolved": "0.65 eV"}}, "failed": {"barrier for electrons": "an error in a change of 1.63 eV, against a bar of 0.50 and 1.60 for predicting no change"}}, "known_limit": "Against 12 measured cases on GaN and SiC, ten of this method's conduction edges were within about 0.8 eV, as often high as low. MgO's was about 3 eV too low, and that of an oxide of Al and Ti 1.5 eV too high. So a change in the barrier for electrons between insulators was no better than predicting none.", "caveats": ["By our own rule, a cell is partly crystallised if its cations' strongest Bragg peak is over half a perfect crystal's. Glassy ones have 0.15 to 0.4 of it, and some lie between.", "The hybrid's gaps of these glasses can miss those of real films by about 2 eV either way. Silica's is 9.9 eV against a measured 8.9 (Afanas'ev and Stesmans, 2000), and MgO's barriers on GaN are 2.3 eV for holes and 0.1 for electrons, against a measured 1.2 and 2.8 (Supardan and colleagues, 2019)."], "quench_ps": 13.8, "partly_crystallised": false, "strongest_bragg_peak_of_the_cations": 0.27, "barriers_ev": {"electrons": 0.114, "holes": 2.725}, "r2scan_gap_at_one_k_point_ev": 1.384, "largest_force_left_ev_angstrom": 0.071, "structure_from_learned_potential": {"lattice_angstrom": [[9.567, 5.524, 0.0], [-9.567, 5.524, 0.0], [0.0, 0.0, 48.69]], "sites_fractional": [["Ga", 0.9984, 0.5024, 0.5766], ["Ga", 0.1798, 0.8337, 0.5766], ["Ga", 0.005, 0.0026, 0.5773], ["Ga", 0.168, 0.3379, 0.5773], ["Ga", 0.3365, 0.678, 0.5799], ["Ga", 0.3306, 0.163, 0.5754], ["Ga", 0.5003, 0.5015, 0.5738], ["Ga", 0.6688, 0.8318, 0.5733], ["Ga", 0.4849, 0.9898, 0.5789], ["Ga", 0.6692, 0.3304, 0.5748], ["Ga", 0.836, 0.6657, 0.5759], ["Ga", 0.8306, 0.1637, 0.5741], ["N", 0.1666, 0.6613, 0.5628], ["N", 0.3348, 0.0056, 0.5608], ["N", 0.1668, 0.1699, 0.563], ["N", 0.3345, 0.5066, 0.5635], ["N", 0.5037, 0.8351, 0.5635], ["N", 0.5009, 0.3329, 0.5641], ["N", 0.6719, 0.6671, 0.5618], ["N", 0.8365, 0.999, 0.5631], ["N", 0.6609, 0.1591, 0.5627], ["N", 0.8321, 0.4985, 0.5622], ["N", 0.0071, 0.835, 0.5648], ["N", 0.9969, 0.3338, 0.564], ["Ga", 0.1675, 0.6661, 0.5233], ["Ga", 0.334, 0.0007, 0.5223], ["Ga", 0.1668, 0.1673, 0.5233], ["Ga", 0.3326, 0.5016, 0.5237], ["Ga", 0.4989, 0.8336, 0.5235], ["Ga", 0.4998, 0.3325, 0.5231], ["Ga", 0.6678, 0.6666, 0.5222], ["Ga", 0.8343, 1.0, 0.5227], ["Ga", 0.6645, 0.1644, 0.5231], ["Ga", 0.8336, 0.4998, 0.5227], ["Ga", 0.0021, 0.8341, 0.5239], ["Ga", 0.0003, 0.3343, 0.5234], ["N", 0.0, 0.5, 0.5098], ["N", 0.1667, 0.8333, 0.5098], ["N", 0.0, 0.0, 0.5098], ["N", 0.1667, 0.3333, 0.5098], ["N", 0.3333, 0.6667, 0.5098], ["N", 0.3333, 0.1667, 0.5098], ["N", 0.5, 0.5, 0.5098], ["N", 0.6667, 0.8333, 0.5098], ["N", 0.5, 0.0, 0.5098], ["N", 0.6667, 0.3333, 0.5098], ["N", 0.8333, 0.6667, 0.5098], ["N", 0.8333, 0.1667, 0.5098], ["Ga", 0.0, 0.5, 0.4696], ["Ga", 0.1667, 0.8333, 0.4696], ["Ga", 0.0, 0.0, 0.4696], ["Ga", 0.1667, 0.3333, 0.4696], ["Ga", 0.3333, 0.6667, 0.4696], ["Ga", 0.3333, 0.1667, 0.4696], ["Ga", 0.5, 0.5, 0.4696], ["Ga", 0.6667, 0.8333, 0.4696], ["Ga", 0.5, 0.0, 0.4696], ["Ga", 0.6667, 0.3333, 0.4696], ["Ga", 0.8333, 0.6667, 0.4696], ["Ga", 0.8333, 0.1667, 0.4696], ["N", 0.1667, 0.6667, 0.4564], ["N", 0.3333, 1.0, 0.4564], ["N", 0.1667, 0.1667, 0.4564], ["N", 0.3333, 0.5, 0.4564], ["N", 0.5, 0.8333, 0.4564], ["N", 0.5, 0.3333, 0.4564], ["N", 0.6667, 0.6667, 0.4564], ["N", 0.8333, 1.0, 0.4564], ["N", 0.6667, 0.1667, 0.4564], ["N", 0.8333, 0.5, 0.4564], ["N", 0.0, 0.8333, 0.4564], ["N", 1.0, 0.3333, 0.4564], ["Ga", 0.1667, 0.6667, 0.4162], ["Ga", 0.3333, 1.0, 0.4162], ["Ga", 0.1667, 0.1667, 0.4162], ["Ga", 0.3333, 0.5, 0.4162], ["Ga", 0.5, 0.8333, 0.4162], ["Ga", 0.5, 0.3333, 0.4162], ["Ga", 0.6667, 0.6667, 0.4162], ["Ga", 0.8333, 1.0, 0.4162], ["Ga", 0.6667, 0.1667, 0.4162], ["Ga", 0.8333, 0.5, 0.4162], ["Ga", 0.0, 0.8333, 0.4162], ["Ga", 1.0, 0.3333, 0.4162], ["N", 0.0, 0.5, 0.4031], ["N", 0.1667, 0.8333, 0.4031], ["N", 0.0, 0.0, 0.4031], ["N", 0.1667, 0.3333, 0.4031], ["N", 0.3333, 0.6667, 0.4031], ["N", 0.3333, 0.1667, 0.4031], ["N", 0.5, 0.5, 0.4031], ["N", 0.6667, 0.8333, 0.4031], ["N", 0.5, 0.0, 0.4031], ["N", 0.6667, 0.3333, 0.4031], ["N", 0.8333, 0.6667, 0.4031], ["N", 0.8333, 0.1667, 0.4031], ["Ga", 0.0, 0.5, 0.3629], ["Ga", 0.1667, 0.8333, 0.3629], ["Ga", 0.0, 0.0, 0.3629], ["Ga", 0.1667, 0.3333, 0.3629], ["Ga", 0.3333, 0.6667, 0.3629], ["Ga", 0.3333, 0.1667, 0.3629], ["Ga", 0.5, 0.5, 0.3629], ["Ga", 0.6667, 0.8333, 0.3629], ["Ga", 0.5, 0.0, 0.3629], ["Ga", 0.6667, 0.3333, 0.3629], ["Ga", 0.8333, 0.6667, 0.3629], ["Ga", 0.8333, 0.1667, 0.3629], ["N", 0.1667, 0.6667, 0.3497], ["N", 0.3333, 1.0, 0.3497], ["N", 0.1667, 0.1667, 0.3497], ["N", 0.3333, 0.5, 0.3497], ["N", 0.5, 0.8333, 0.3497], ["N", 0.5, 0.3333, 0.3497], ["N", 0.6667, 0.6667, 0.3497], ["N", 0.8333, 1.0, 0.3497], ["N", 0.6667, 0.1667, 0.3497], ["N", 0.8333, 0.5, 0.3497], ["N", 0.0, 0.8333, 0.3497], ["N", 1.0, 0.3333, 0.3497], ["H", 0.3333, 1.0, 0.3288], ["H", 0.1667, 0.1667, 0.3288], ["H", 0.3333, 0.5, 0.3288], ["H", 0.5, 0.8333, 0.3288], ["H", 0.6667, 0.6667, 0.3288], ["H", 0.6667, 0.1667, 0.3288], ["H", 0.8333, 0.5, 0.3288], ["H", 0.0, 0.8333, 0.3288], ["H", 1.0, 0.3333, 0.3288], ["Ga", 0.9975, 0.4993, 0.9998], ["Ga", 0.1566, 0.8282, 0.0008], ["Ga", 0.9949, 0.9963, 0.0016], ["Ga", 0.1635, 0.3339, 0.9986], ["Ga", 0.3285, 0.6648, 0.0002], ["Ga", 0.3297, 0.1611, 0.0023], ["Ga", 0.4956, 0.4921, 0.9992], ["Ga", 0.6646, 0.8315, 0.0017], ["Ga", 0.4963, 0.9969, 0.9976], ["Ga", 0.661, 0.3305, 0.9991], ["Ga", 0.8267, 0.6654, 0.997], ["Ga", 0.8302, 0.1623, 0.9999], ["N", 0.1625, 0.6641, 0.014], ["N", 0.3294, 0.995, 0.0137], ["N", 0.1637, 0.1671, 0.0123], ["N", 0.3315, 0.4976, 0.0126], ["N", 0.496, 0.8306, 0.0125], ["N", 0.4967, 0.3294, 0.0144], ["N", 0.6581, 0.6608, 0.0129], ["N", 0.8295, 0.9988, 0.015], ["N", 0.664, 0.1647, 0.0118], ["N", 0.8294, 0.4977, 0.0115], ["N", 0.9893, 0.8281, 0.0139], ["N", 0.9956, 0.3301, 0.0127], ["Ga", 0.1662, 0.6663, 0.0534], ["Ga", 0.3334, 0.9989, 0.0532], ["Ga", 0.1663, 0.1674, 0.053], ["Ga", 0.3337, 0.4997, 0.0527], ["Ga", 0.4993, 0.8332, 0.0528], ["Ga", 0.5003, 0.3335, 0.0537], ["Ga", 0.6659, 0.6655, 0.0528], ["Ga", 0.8329, 0.0002, 0.054], ["Ga", 0.6661, 0.1663, 0.0524], ["Ga", 0.8329, 0.5001, 0.0522], ["Ga", 0.998, 0.8319, 0.0533], ["Ga", 0.9994, 0.3328, 0.0528], ["N", 0.0, 0.5, 0.0665], ["N", 0.1667, 0.8333, 0.0665], ["N", 0.0, 0.0, 0.0665], ["N", 0.1667, 0.3333, 0.0665], ["N", 0.3333, 0.6667, 0.0665], ["N", 0.3333, 0.1667, 0.0665], ["N", 0.5, 0.5, 0.0665], ["N", 0.6667, 0.8333, 0.0665], ["N", 0.5, 0.0, 0.0665], ["N", 0.6667, 0.3333, 0.0665], ["N", 0.8333, 0.6667, 0.0665], ["N", 0.8333, 0.1667, 0.0665], ["Ga", 0.0, 0.5, 0.1067], ["Ga", 0.1667, 0.8333, 0.1067], ["Ga", 0.0, 0.0, 0.1067], ["Ga", 0.1667, 0.3333, 0.1067], ["Ga", 0.3333, 0.6667, 0.1067], ["Ga", 0.3333, 0.1667, 0.1067], ["Ga", 0.5, 0.5, 0.1067], ["Ga", 0.6667, 0.8333, 0.1067], ["Ga", 0.5, 0.0, 0.1067], ["Ga", 0.6667, 0.3333, 0.1067], ["Ga", 0.8333, 0.6667, 0.1067], ["Ga", 0.8333, 0.1667, 0.1067], ["N", 0.1667, 0.6667, 0.1198], ["N", 0.3333, 1.0, 0.1198], ["N", 0.1667, 0.1667, 0.1198], ["N", 0.3333, 0.5, 0.1198], ["N", 0.5, 0.8333, 0.1198], ["N", 0.5, 0.3333, 0.1198], ["N", 0.6667, 0.6667, 0.1198], ["N", 0.8333, 1.0, 0.1198], ["N", 0.6667, 0.1667, 0.1198], ["N", 0.8333, 0.5, 0.1198], ["N", 0.0, 0.8333, 0.1198], ["N", 1.0, 0.3333, 0.1198], ["Ga", 0.1667, 0.6667, 0.16], ["Ga", 0.3333, 1.0, 0.16], ["Ga", 0.1667, 0.1667, 0.16], ["Ga", 0.3333, 0.5, 0.16], ["Ga", 0.5, 0.8333, 0.16], ["Ga", 0.5, 0.3333, 0.16], ["Ga", 0.6667, 0.6667, 0.16], ["Ga", 0.8333, 1.0, 0.16], ["Ga", 0.6667, 0.1667, 0.16], ["Ga", 0.8333, 0.5, 0.16], ["Ga", 0.0, 0.8333, 0.16], ["Ga", 1.0, 0.3333, 0.16], ["N", 0.0, 0.5, 0.1732], ["N", 0.1667, 0.8333, 0.1732], ["N", 0.0, 0.0, 0.1732], ["N", 0.1667, 0.3333, 0.1732], ["N", 0.3333, 0.6667, 0.1732], ["N", 0.3333, 0.1667, 0.1732], ["N", 0.5, 0.5, 0.1732], ["N", 0.6667, 0.8333, 0.1732], ["N", 0.5, 0.0, 0.1732], ["N", 0.6667, 0.3333, 0.1732], ["N", 0.8333, 0.6667, 0.1732], ["N", 0.8333, 0.1667, 0.1732], ["Ga", 0.0, 0.5, 0.2134], ["Ga", 0.1667, 0.8333, 0.2134], ["Ga", 0.0, 0.0, 0.2134], ["Ga", 0.1667, 0.3333, 0.2134], ["Ga", 0.3333, 0.6667, 0.2134], ["Ga", 0.3333, 0.1667, 0.2134], ["Ga", 0.5, 0.5, 0.2134], ["Ga", 0.6667, 0.8333, 0.2134], ["Ga", 0.5, 0.0, 0.2134], ["Ga", 0.6667, 0.3333, 0.2134], ["Ga", 0.8333, 0.6667, 0.2134], ["Ga", 0.8333, 0.1667, 0.2134], ["N", 0.1667, 0.6667, 0.2265], ["N", 0.3333, 1.0, 0.2265], ["N", 0.1667, 0.1667, 0.2265], ["N", 0.3333, 0.5, 0.2265], ["N", 0.5, 0.8333, 0.2265], ["N", 0.5, 0.3333, 0.2265], ["N", 0.6667, 0.6667, 0.2265], ["N", 0.8333, 1.0, 0.2265], ["N", 0.6667, 0.1667, 0.2265], ["N", 0.8333, 0.5, 0.2265], ["N", 0.0, 0.8333, 0.2265], ["N", 1.0, 0.3333, 0.2265], ["H", 0.3333, 1.0, 0.2475], ["H", 0.1667, 0.1667, 0.2475], ["H", 0.3333, 0.5, 0.2475], ["H", 0.5, 0.8333, 0.2475], ["H", 0.6667, 0.6667, 0.2475], ["H", 0.6667, 0.1667, 0.2475], ["H", 0.8333, 0.5, 0.2475], ["H", 0.0, 0.8333, 0.2475], ["H", 1.0, 0.3333, 0.2475], ["In", 0.7797, 0.747, 0.9303], ["In", 0.8959, 0.0913, 0.8229], ["O", 0.9495, 0.3191, 0.7461], ["O", 0.3205, 0.8305, 0.7454], ["O", 0.6386, 0.6734, 0.8973], ["O", 0.5383, 0.8773, 0.708], ["O", 0.1792, 0.4411, 0.8548], ["O", 0.4594, 0.3092, 0.7068], ["O", 0.8288, 0.1292, 0.9614], ["O", 0.9451, 0.9544, 0.7949], ["P", 0.3818, 0.3014, 0.785], ["P", 0.4764, 0.303, 0.9515], ["O", 0.4913, 0.3467, 0.7619], ["P", 0.1616, 0.5058, 0.9513], ["O", 0.2971, 0.5471, 0.6854], ["O", 0.4129, 0.5552, 0.7326], ["P", 0.8352, 0.9992, 0.9525], ["O", 0.4872, 0.9844, 0.9606], ["O", 0.3194, 0.8496, 0.6016], ["O", 0.5507, 0.8238, 0.7814], ["O", 0.5333, 0.5349, 0.6114], ["In", 0.9022, 0.6129, 0.8399], ["O", 0.6338, 0.2033, 0.8681], ["O", 0.3901, 0.4266, 0.7994], ["O", 0.2362, 0.5761, 0.792], ["O", 0.9977, 0.0249, 0.6149], ["O", 0.7529, 0.3098, 0.7725], ["P", 0.6897, 0.1811, 0.6254], ["O", 0.8431, 0.208, 0.8464], ["O", 0.6972, 0.9269, 0.8247], ["O", 0.0628, 0.7003, 0.8732], ["In", 0.7874, 0.3967, 0.6769], ["O", 0.1702, 0.3456, 0.614], ["O", 0.693, 0.9298, 0.6699], ["O", 0.8089, 0.5285, 0.7192], ["O", 0.7982, 0.1376, 0.6136], ["O", 0.84, 0.6449, 0.6135], ["In", 0.5109, 0.2838, 0.8806], ["O", 0.0055, 0.5475, 0.6135], ["O", 0.0901, 0.7699, 0.721], ["O", 0.2936, 0.6377, 0.9625], ["O", 0.9694, 0.0056, 0.9643], ["P", 0.1669, 0.0478, 0.8552], ["O", 0.9264, 0.8622, 0.6798], ["O", 0.6129, 0.3125, 0.9617], ["O", 0.9195, 0.7209, 0.8033], ["O", 0.9214, 0.5935, 0.6582], ["P", 0.0872, 0.551, 0.7952], ["O", 0.0272, 0.5002, 0.9621], ["O", 0.6629, 0.2247, 0.71], ["In", 0.196, 0.2039, 0.6341], ["O", 0.9874, 0.3838, 0.7961], ["O", 0.6174, 0.4197, 0.667], ["O", 0.702, 0.7338, 0.7984], ["P", 0.6538, 0.5808, 0.8761], ["O", 0.6932, 0.7755, 0.71], ["O", 0.7138, 0.3166, 0.6118], ["O", 0.0748, 0.0529, 0.7128], ["O", 0.9613, 0.7599, 0.9133], ["P", 0.2185, 0.879, 0.7383], ["In", 0.3743, 0.6861, 0.7606], ["In", 0.273, 0.1987, 0.7272], ["O", 0.3683, 0.8862, 0.6683], ["O", 0.3024, 0.1206, 0.6125], ["In", 0.166, 0.0236, 0.797], ["O", 0.0865, 0.7973, 0.6274], ["O", 0.162, 0.9209, 0.7626], ["O", 0.3758, 0.1897, 0.8041], ["In", 0.862, 0.7401, 0.7161], ["O", 0.6944, 0.4797, 0.8887], ["O", 0.3478, 0.1637, 0.9636], ["P", 0.4693, 0.3067, 0.6741], ["O", 0.4455, 0.1601, 0.6661], ["O", 0.5477, 0.6626, 0.6551], ["O", 0.4548, 0.2786, 0.9209], ["O", 0.8509, 0.773, 0.7574], ["O", 0.2989, 0.1617, 0.8682], ["O", 0.8433, 0.1401, 0.7843], ["O", 0.8309, 0.9627, 0.9223], ["P", 0.0444, 0.0135, 0.6821], ["In", 0.9627, 0.2308, 0.7072], ["O", 0.5452, 0.0582, 0.6176], ["O", 0.2006, 0.56, 0.731], ["P", 0.2798, 0.4997, 0.7151], ["In", 0.4281, 0.7427, 0.6704], ["P", 0.786, 0.298, 0.8579], ["O", 0.0387, 0.5992, 0.7704], ["O", 0.1696, 0.0412, 0.6647], ["In", 0.8294, 0.9819, 0.6377], ["O", 0.8832, 0.3867, 0.8816], ["O", 0.2295, 0.8883, 0.9049], ["In", 0.3589, 0.4931, 0.8379], ["O", 0.4043, 0.6711, 0.6167], ["O", 0.6667, 0.8039, 0.613], ["P", 0.6907, 0.9065, 0.7019], ["O", 0.0851, 0.1097, 0.8402], ["O", 0.7037, 0.8622, 0.9642], ["O", 0.1633, 0.3729, 0.961], ["O", 0.1914, 0.336, 0.715], ["P", 0.5347, 0.6606, 0.6243], ["O", 0.7994, 0.037, 0.7165], ["O", 0.0738, 0.6066, 0.8225], ["O", 0.1886, 0.9551, 0.8345], ["P", 0.9645, 0.6459, 0.6289], ["In", 0.0039, 0.5385, 0.7287], ["P", 0.0808, 0.8174, 0.8939], ["In", 0.2996, 0.9606, 0.6363], ["P", 0.8745, 0.2816, 0.7742], ["O", 0.4924, 0.6929, 0.8264], ["In", 0.4897, 0.0465, 0.6965], ["O", 0.4633, 0.4278, 0.962], ["O", 0.3581, 0.3318, 0.6619], ["O", 0.3098, 0.0184, 0.7212], ["P", 0.8569, 0.7941, 0.7879], ["O", 0.7835, 0.3984, 0.836], ["O", 0.1679, 0.5173, 0.9201], ["In", 0.3065, 0.9467, 0.9451], ["O", 0.7764, 0.633, 0.9618], ["O", 0.2354, 0.216, 0.7687], ["O", 0.0663, 0.9377, 0.8774], ["O", 0.7192, 0.2007, 0.6559], ["In", 0.6485, 0.3463, 0.7398], ["O", 0.9936, 0.1155, 0.6702], ["O", 0.9644, 0.4064, 0.6939], ["O", 0.7597, 0.67, 0.8537], ["In", 0.0944, 0.5118, 0.8818], ["O", 0.129, 0.8328, 0.9647], ["O", 0.5056, 0.4728, 0.8626], ["P", 0.6063, 0.798, 0.8083]]}, "structure_after_r2scan": {"lattice_angstrom": [[9.567, 5.524, 0.0], [-9.567, 5.524, 0.0], [0.0, 0.0, 48.69]], "sites_fractional": [["Ga", 0.9998, 0.504, 0.5767], ["Ga", 0.1812, 0.8345, 0.5762], ["Ga", 0.0059, 0.0037, 0.5773], ["Ga", 0.169, 0.3397, 0.5773], ["Ga", 0.3381, 0.6799, 0.5801], ["Ga", 0.3317, 0.1638, 0.5752], ["Ga", 0.5019, 0.5025, 0.5737], ["Ga", 0.6705, 0.8328, 0.5729], ["Ga", 0.4866, 0.991, 0.5786], ["Ga", 0.6704, 0.3318, 0.5747], ["Ga", 0.8374, 0.6669, 0.5759], ["Ga", 0.8319, 0.165, 0.574], ["N", 0.168, 0.6622, 0.5627], ["N", 0.3364, 0.0063, 0.5607], ["N", 0.1679, 0.1712, 0.5631], ["N", 0.3363, 0.5084, 0.5638], ["N", 0.5051, 0.836, 0.5636], ["N", 0.502, 0.3338, 0.5641], ["N", 0.6734, 0.668, 0.5618], ["N", 0.8376, 0.0004, 0.5631], ["N", 0.6621, 0.1604, 0.5628], ["N", 0.8333, 0.4998, 0.5624], ["N", 0.0084, 0.8362, 0.5648], ["N", 0.9978, 0.3353, 0.5641], ["Ga", 0.1675, 0.6659, 0.5231], ["Ga", 0.3342, 0.0008, 0.5221], ["Ga", 0.1669, 0.1674, 0.5232], ["Ga", 0.3328, 0.5019, 0.5236], ["Ga", 0.499, 0.8336, 0.5233], ["Ga", 0.4999, 0.3326, 0.523], ["Ga", 0.6681, 0.6666, 0.5221], ["Ga", 0.8346, 0.0003, 0.5226], ["Ga", 0.6647, 0.1646, 0.523], ["Ga", 0.8339, 0.5002, 0.5226], ["Ga", 0.0021, 0.8343, 0.5238], ["Ga", 0.0005, 0.3346, 0.5234], ["N", 0.0, 0.5, 0.5098], ["N", 0.1667, 0.8333, 0.5098], ["N", 0.0, 0.0, 0.5098], ["N", 0.1667, 0.3333, 0.5098], ["N", 0.3333, 0.6667, 0.5098], ["N", 0.3333, 0.1667, 0.5098], ["N", 0.5, 0.5, 0.5098], ["N", 0.6667, 0.8333, 0.5098], ["N", 0.5, 0.0, 0.5098], ["N", 0.6667, 0.3333, 0.5098], ["N", 0.8333, 0.6667, 0.5098], ["N", 0.8333, 0.1667, 0.5098], ["Ga", 0.0, 0.5, 0.4696], ["Ga", 0.1667, 0.8333, 0.4696], ["Ga", 0.0, 0.0, 0.4696], ["Ga", 0.1667, 0.3333, 0.4696], ["Ga", 0.3333, 0.6667, 0.4696], ["Ga", 0.3333, 0.1667, 0.4696], ["Ga", 0.5, 0.5, 0.4696], ["Ga", 0.6667, 0.8333, 0.4696], ["Ga", 0.5, 0.0, 0.4696], ["Ga", 0.6667, 0.3333, 0.4696], ["Ga", 0.8333, 0.6667, 0.4696], ["Ga", 0.8333, 0.1667, 0.4696], ["N", 0.1667, 0.6667, 0.4564], ["N", 0.3333, 1.0, 0.4564], ["N", 0.1667, 0.1667, 0.4564], ["N", 0.3333, 0.5, 0.4564], ["N", 0.5, 0.8333, 0.4564], ["N", 0.5, 0.3333, 0.4564], ["N", 0.6667, 0.6667, 0.4564], ["N", 0.8333, 1.0, 0.4564], ["N", 0.6667, 0.1667, 0.4564], ["N", 0.8333, 0.5, 0.4564], ["N", 0.0, 0.8333, 0.4564], ["N", 1.0, 0.3333, 0.4564], ["Ga", 0.1667, 0.6667, 0.4162], ["Ga", 0.3333, 1.0, 0.4162], ["Ga", 0.1667, 0.1667, 0.4162], ["Ga", 0.3333, 0.5, 0.4162], ["Ga", 0.5, 0.8333, 0.4162], ["Ga", 0.5, 0.3333, 0.4162], ["Ga", 0.6667, 0.6667, 0.4162], ["Ga", 0.8333, 1.0, 0.4162], ["Ga", 0.6667, 0.1667, 0.4162], ["Ga", 0.8333, 0.5, 0.4162], ["Ga", 0.0, 0.8333, 0.4162], ["Ga", 1.0, 0.3333, 0.4162], ["N", 0.0, 0.5, 0.4031], ["N", 0.1667, 0.8333, 0.4031], ["N", 0.0, 0.0, 0.4031], ["N", 0.1667, 0.3333, 0.4031], ["N", 0.3333, 0.6667, 0.4031], ["N", 0.3333, 0.1667, 0.4031], ["N", 0.5, 0.5, 0.4031], ["N", 0.6667, 0.8333, 0.4031], ["N", 0.5, 0.0, 0.4031], ["N", 0.6667, 0.3333, 0.4031], ["N", 0.8333, 0.6667, 0.4031], ["N", 0.8333, 0.1667, 0.4031], ["Ga", 0.0, 0.5, 0.3629], ["Ga", 0.1667, 0.8333, 0.3629], ["Ga", 0.0, 0.0, 0.3629], ["Ga", 0.1667, 0.3333, 0.3629], ["Ga", 0.3333, 0.6667, 0.3629], ["Ga", 0.3333, 0.1667, 0.3629], ["Ga", 0.5, 0.5, 0.3629], ["Ga", 0.6667, 0.8333, 0.3629], ["Ga", 0.5, 0.0, 0.3629], ["Ga", 0.6667, 0.3333, 0.3629], ["Ga", 0.8333, 0.6667, 0.3629], ["Ga", 0.8333, 0.1667, 0.3629], ["N", 0.1667, 0.6667, 0.3497], ["N", 0.3333, 1.0, 0.3497], ["N", 0.1667, 0.1667, 0.3497], ["N", 0.3333, 0.5, 0.3497], ["N", 0.5, 0.8333, 0.3497], ["N", 0.5, 0.3333, 0.3497], ["N", 0.6667, 0.6667, 0.3497], ["N", 0.8333, 1.0, 0.3497], ["N", 0.6667, 0.1667, 0.3497], ["N", 0.8333, 0.5, 0.3497], ["N", 0.0, 0.8333, 0.3497], ["N", 1.0, 0.3333, 0.3497], ["H", 0.3333, 1.0, 0.3288], ["H", 0.1667, 0.1667, 0.3288], ["H", 0.3333, 0.5, 0.3288], ["H", 0.5, 0.8333, 0.3288], ["H", 0.6667, 0.6667, 0.3288], ["H", 0.6667, 0.1667, 0.3288], ["H", 0.8333, 0.5, 0.3288], ["H", 0.0, 0.8333, 0.3288], ["H", 1.0, 0.3333, 0.3288], ["Ga", 0.9996, 0.5007, 0.9999], ["Ga", 0.1589, 0.8303, 0.0006], ["Ga", 0.9964, 0.9978, 0.0018], ["Ga", 0.165, 0.3352, 0.9992], ["Ga", 0.3301, 0.666, 0.0006], ["Ga", 0.3315, 0.1632, 0.0026], ["Ga", 0.4968, 0.4938, 0.9996], ["Ga", 0.6664, 0.8331, 0.0017], ["Ga", 0.4979, 0.9983, 0.9982], ["Ga", 0.663, 0.3318, 0.9996], ["Ga", 0.8287, 0.6665, 0.9972], ["Ga", 0.8315, 0.1641, 0.0003], ["N", 0.1641, 0.6659, 0.0139], ["N", 0.3312, 0.997, 0.0137], ["N", 0.1652, 0.1684, 0.0124], ["N", 0.3331, 0.4988, 0.0129], ["N", 0.4979, 0.8318, 0.0126], ["N", 0.4985, 0.3312, 0.0144], ["N", 0.6603, 0.6625, 0.0127], ["N", 0.831, 0.0002, 0.015], ["N", 0.6654, 0.1661, 0.0121], ["N", 0.8314, 0.499, 0.0115], ["N", 0.9917, 0.83, 0.0137], ["N", 0.9972, 0.3315, 0.0129], ["Ga", 0.1663, 0.6667, 0.0534], ["Ga", 0.3334, 0.999, 0.0533], ["Ga", 0.1664, 0.1675, 0.0532], ["Ga", 0.3339, 0.4999, 0.053], ["Ga", 0.4996, 0.8334, 0.0529], ["Ga", 0.5004, 0.3337, 0.0538], ["Ga", 0.6661, 0.6658, 0.0528], ["Ga", 0.833, 0.0003, 0.0541], ["Ga", 0.6662, 0.1665, 0.0526], ["Ga", 0.8333, 0.5004, 0.0523], ["Ga", 0.9983, 0.8321, 0.0533], ["Ga", 0.9996, 0.3331, 0.053], ["N", 0.0, 0.5, 0.0665], ["N", 0.1667, 0.8333, 0.0665], ["N", 0.0, 0.0, 0.0665], ["N", 0.1667, 0.3333, 0.0665], ["N", 0.3333, 0.6667, 0.0665], ["N", 0.3333, 0.1667, 0.0665], ["N", 0.5, 0.5, 0.0665], ["N", 0.6667, 0.8333, 0.0665], ["N", 0.5, 0.0, 0.0665], ["N", 0.6667, 0.3333, 0.0665], ["N", 0.8333, 0.6667, 0.0665], ["N", 0.8333, 0.1667, 0.0665], ["Ga", 0.0, 0.5, 0.1067], ["Ga", 0.1667, 0.8333, 0.1067], ["Ga", 0.0, 0.0, 0.1067], ["Ga", 0.1667, 0.3333, 0.1067], ["Ga", 0.3333, 0.6667, 0.1067], ["Ga", 0.3333, 0.1667, 0.1067], ["Ga", 0.5, 0.5, 0.1067], ["Ga", 0.6667, 0.8333, 0.1067], ["Ga", 0.5, 0.0, 0.1067], ["Ga", 0.6667, 0.3333, 0.1067], ["Ga", 0.8333, 0.6667, 0.1067], ["Ga", 0.8333, 0.1667, 0.1067], ["N", 0.1667, 0.6667, 0.1198], ["N", 0.3333, 1.0, 0.1198], ["N", 0.1667, 0.1667, 0.1198], ["N", 0.3333, 0.5, 0.1198], ["N", 0.5, 0.8333, 0.1198], ["N", 0.5, 0.3333, 0.1198], ["N", 0.6667, 0.6667, 0.1198], ["N", 0.8333, 1.0, 0.1198], ["N", 0.6667, 0.1667, 0.1198], ["N", 0.8333, 0.5, 0.1198], ["N", 0.0, 0.8333, 0.1198], ["N", 1.0, 0.3333, 0.1198], ["Ga", 0.1667, 0.6667, 0.16], ["Ga", 0.3333, 1.0, 0.16], ["Ga", 0.1667, 0.1667, 0.16], ["Ga", 0.3333, 0.5, 0.16], ["Ga", 0.5, 0.8333, 0.16], ["Ga", 0.5, 0.3333, 0.16], ["Ga", 0.6667, 0.6667, 0.16], ["Ga", 0.8333, 1.0, 0.16], ["Ga", 0.6667, 0.1667, 0.16], ["Ga", 0.8333, 0.5, 0.16], ["Ga", 0.0, 0.8333, 0.16], ["Ga", 1.0, 0.3333, 0.16], ["N", 0.0, 0.5, 0.1732], ["N", 0.1667, 0.8333, 0.1732], ["N", 0.0, 0.0, 0.1732], ["N", 0.1667, 0.3333, 0.1732], ["N", 0.3333, 0.6667, 0.1732], ["N", 0.3333, 0.1667, 0.1732], ["N", 0.5, 0.5, 0.1732], ["N", 0.6667, 0.8333, 0.1732], ["N", 0.5, 0.0, 0.1732], ["N", 0.6667, 0.3333, 0.1732], ["N", 0.8333, 0.6667, 0.1732], ["N", 0.8333, 0.1667, 0.1732], ["Ga", 0.0, 0.5, 0.2134], ["Ga", 0.1667, 0.8333, 0.2134], ["Ga", 0.0, 0.0, 0.2134], ["Ga", 0.1667, 0.3333, 0.2134], ["Ga", 0.3333, 0.6667, 0.2134], ["Ga", 0.3333, 0.1667, 0.2134], ["Ga", 0.5, 0.5, 0.2134], ["Ga", 0.6667, 0.8333, 0.2134], ["Ga", 0.5, 0.0, 0.2134], ["Ga", 0.6667, 0.3333, 0.2134], ["Ga", 0.8333, 0.6667, 0.2134], ["Ga", 0.8333, 0.1667, 0.2134], ["N", 0.1667, 0.6667, 0.2265], ["N", 0.3333, 1.0, 0.2265], ["N", 0.1667, 0.1667, 0.2265], ["N", 0.3333, 0.5, 0.2265], ["N", 0.5, 0.8333, 0.2265], ["N", 0.5, 0.3333, 0.2265], ["N", 0.6667, 0.6667, 0.2265], ["N", 0.8333, 1.0, 0.2265], ["N", 0.6667, 0.1667, 0.2265], ["N", 0.8333, 0.5, 0.2265], ["N", 0.0, 0.8333, 0.2265], ["N", 1.0, 0.3333, 0.2265], ["H", 0.3333, 1.0, 0.2475], ["H", 0.1667, 0.1667, 0.2475], ["H", 0.3333, 0.5, 0.2475], ["H", 0.5, 0.8333, 0.2475], ["H", 0.6667, 0.6667, 0.2475], ["H", 0.6667, 0.1667, 0.2475], ["H", 0.8333, 0.5, 0.2475], ["H", 0.0, 0.8333, 0.2475], ["H", 1.0, 0.3333, 0.2475], ["In", 0.7905, 0.7575, 0.9308], ["In", 0.9031, 0.1013, 0.8227], ["O", 0.9603, 0.332, 0.7455], ["O", 0.3198, 0.8485, 0.7482], ["O", 0.6513, 0.6849, 0.8973], ["O", 0.5382, 0.8829, 0.709], ["O", 0.1935, 0.4597, 0.8545], ["O", 0.4614, 0.3186, 0.7064], ["O", 0.8309, 0.1333, 0.9619], ["O", 0.949, 0.9643, 0.7942], ["P", 0.3906, 0.3109, 0.7848], ["P", 0.4823, 0.3082, 0.9518], ["O", 0.499, 0.3588, 0.7615], ["P", 0.1663, 0.507, 0.9517], ["O", 0.3139, 0.5546, 0.6839], ["O", 0.4152, 0.5625, 0.7327], ["P", 0.838, 0.0044, 0.9527], ["O", 0.4924, 0.9887, 0.9611], ["O", 0.3202, 0.8492, 0.6017], ["O", 0.5592, 0.8377, 0.7803], ["O", 0.536, 0.536, 0.6113], ["In", 0.9195, 0.6287, 0.8393], ["O", 0.6469, 0.2174, 0.8677], ["O", 0.4033, 0.4335, 0.8008], ["O", 0.2435, 0.5871, 0.7883], ["O", 0.9983, 0.0274, 0.6151], ["O", 0.7611, 0.3204, 0.7716], ["P", 0.69, 0.183, 0.6254], ["O", 0.8552, 0.2205, 0.8463], ["O", 0.7016, 0.9408, 0.8239], ["O", 0.0742, 0.7114, 0.873], ["In", 0.7878, 0.4011, 0.6762], ["O", 0.1705, 0.3482, 0.614], ["O", 0.6906, 0.9347, 0.6702], ["O", 0.8135, 0.5364, 0.7188], ["O", 0.7989, 0.14, 0.6139], ["O", 0.8427, 0.6504, 0.6137], ["In", 0.5228, 0.2946, 0.8813], ["O", 0.0064, 0.5511, 0.6138], ["O", 0.0945, 0.7808, 0.7203], ["O", 0.298, 0.6386, 0.9629], ["O", 0.9715, 0.0095, 0.9645], ["P", 0.179, 0.0573, 0.8541], ["O", 0.9286, 0.8703, 0.6804], ["O", 0.6176, 0.3166, 0.962], ["O", 0.9241, 0.7317, 0.8025], ["O", 0.9224, 0.5979, 0.6584], ["P", 0.0975, 0.5667, 0.7928], ["O", 0.0323, 0.5027, 0.9622], ["O", 0.6652, 0.2325, 0.7098], ["In", 0.1971, 0.2057, 0.6334], ["O", 0.9959, 0.4002, 0.7953], ["O", 0.6182, 0.4245, 0.6665], ["O", 0.7069, 0.7454, 0.7989], ["P", 0.6681, 0.5922, 0.8765], ["O", 0.6951, 0.7835, 0.7105], ["O", 0.7135, 0.3183, 0.6121], ["O", 0.0776, 0.0674, 0.7124], ["O", 0.9714, 0.7735, 0.9126], ["P", 0.2196, 0.893, 0.7377], ["In", 0.3855, 0.7064, 0.7581], ["In", 0.2759, 0.2111, 0.7271], ["O", 0.3727, 0.8909, 0.668], ["O", 0.3054, 0.1234, 0.6125], ["In", 0.171, 0.0339, 0.7964], ["O", 0.0891, 0.8006, 0.6284], ["O", 0.1561, 0.9404, 0.76], ["O", 0.3839, 0.1938, 0.8024], ["In", 0.8632, 0.7461, 0.716], ["O", 0.705, 0.4898, 0.8897], ["O", 0.3529, 0.1694, 0.9637], ["P", 0.47, 0.3125, 0.6737], ["O", 0.4465, 0.1654, 0.6662], ["O", 0.5608, 0.6684, 0.6551], ["O", 0.461, 0.2824, 0.921], ["O", 0.8477, 0.7796, 0.757], ["O", 0.312, 0.1717, 0.8666], ["O", 0.8553, 0.1555, 0.7841], ["O", 0.8355, 0.9715, 0.9224], ["P", 0.0463, 0.022, 0.682], ["In", 0.9661, 0.2376, 0.7065], ["O", 0.5457, 0.0594, 0.6178], ["O", 0.2141, 0.586, 0.727], ["P", 0.2881, 0.5126, 0.7138], ["In", 0.4357, 0.7495, 0.6678], ["P", 0.7993, 0.3115, 0.8579], ["O", 0.0431, 0.6112, 0.7683], ["O", 0.1708, 0.0471, 0.6648], ["In", 0.8288, 0.9844, 0.6376], ["O", 0.8953, 0.3969, 0.8819], ["O", 0.2395, 0.8996, 0.9047], ["In", 0.3739, 0.5065, 0.8386], ["O", 0.4109, 0.6753, 0.618], ["O", 0.672, 0.8064, 0.6127], ["P", 0.6902, 0.913, 0.7023], ["O", 0.0968, 0.1185, 0.8387], ["O", 0.7069, 0.866, 0.9641], ["O", 0.1666, 0.3738, 0.9616], ["O", 0.1941, 0.3492, 0.7149], ["P", 0.5424, 0.6632, 0.6244], ["O", 0.8003, 0.0452, 0.7164], ["O", 0.0904, 0.6284, 0.8199], ["O", 0.1969, 0.9623, 0.8334], ["P", 0.9664, 0.6502, 0.629], ["In", 0.0113, 0.549, 0.727], ["P", 0.0916, 0.8294, 0.8935], ["In", 0.3024, 0.9625, 0.6358], ["P", 0.8846, 0.2955, 0.7736], ["O", 0.4949, 0.7066, 0.8252], ["In", 0.4939, 0.0531, 0.6958], ["O", 0.4699, 0.4334, 0.962], ["O", 0.3577, 0.3354, 0.6614], ["O", 0.3137, 0.029, 0.7201], ["P", 0.86, 0.8042, 0.7875], ["O", 0.8004, 0.414, 0.8361], ["O", 0.1745, 0.5168, 0.9205], ["In", 0.3153, 0.9579, 0.9451], ["O", 0.7875, 0.6403, 0.9615], ["O", 0.2435, 0.2323, 0.7688], ["O", 0.0787, 0.9497, 0.8765], ["O", 0.7177, 0.2026, 0.656], ["In", 0.6539, 0.3555, 0.7394], ["O", 0.9928, 0.1209, 0.6697], ["O", 0.9659, 0.4118, 0.6929], ["O", 0.775, 0.6803, 0.8542], ["In", 0.1058, 0.5216, 0.8825], ["O", 0.1377, 0.8397, 0.9644], ["O", 0.5202, 0.4854, 0.8626], ["P", 0.6112, 0.8113, 0.8076]]}, "definitions": "The barrier for holes is the channel's valence edge less the insulator's, and that for electrons is the insulator's conduction edge less the channel's. By our own rule, the glass's valence edge passes over one filled level for every 20 anions, which in oxides usually puts it 0.2 to 0.7 eV under the highest, and with nitrogen can put it further. Its conduction edge passes over up to as many empty levels that are spread over fewer than ten atoms.", "run_times": ["r²SCAN and HSE06 on the channel's crystal (4 atoms): 11 s on 16 vCPUs (Intel Xeon).", "melt, quench and vibrations of the glass with PET-MAD, 6 runs (114 atoms): 2,423 to 3,246 s each on 4 vCPUs (AMD EPYC).", "r²SCAN relaxation of the glass in the DFT code, 6 runs (114 atoms): 296 to 1,104 s each on 16 vCPUs (AMD EPYC, Intel Xeon).", "levels of the glass in the DFT code, once with HSE06 and twice with dielectric-dependent PBE0, 6 runs (114 atoms): 406 to 726 s each on 16 vCPUs (AMD EPYC, Intel Xeon).", "melt and quench of the insulator on the channel with PET-MAD, 10 runs (297 atoms): 1,198 to 2,196 s each on 16 vCPUs (AMD EPYC).", "r²SCAN relaxation of the stack in the DFT code, 10 runs (387 atoms): 437 to 771 s each on 16 vCPUs (AMD EPYC)."]}